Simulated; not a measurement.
{"formula": "Zr4Ir2N", "space_group": "Fd-3m", "property": "phonon spectrum", "method": {"name": "harmonic phonons by finite displacements in r²SCAN", "program": "Our DFT code for the forces and phonopy 4.13 for the interpolation, with our own scripts for the force constants and sums", "known_error": "In our tests of r²SCAN, 11 of 136 crystals with a measured structure had an imaginary mode, and in 7 crystals whose lowest mode was at 20i to 73i cm⁻¹, VASP's lay within 9 cm⁻¹ of it."}, "notes": ["The force constants are from frozen waves at 3 distinct wavevectors, on a superlattice that is at least 17 Å across.", "The electrons are smeared by 0.15 eV, which weakens any anomaly that comes from the Fermi surface.", "The zone's boundary is listed only where a wave doubles the cell.", "In a metal an imaginary mode can depend on the functional: in our test on a compound without moments, one of about 70i cm⁻¹ in r²SCAN was a real 75 in PBEsol.", "The k-points can move a metal's low modes far: in our tests a denser mesh raised one by half in one metal, and made a large imaginary one real in another.", "The dispersion's lines are in the reciprocal axes of the conventional cell, and run from Γ up to the wave that doubles the primitive cell. A point with * is interpolated, which is least sure for the lowest branches, and can make a real mode imaginary.", "A negative frequency is an imaginary one.", "The values leave out spin–orbit coupling."], "caution": "Some of these results are doubtful; see the notes after them.", "structure": {"origin_choice": 2, "cell": {"a": 12.423}, "sites": [["Zr", "16c", 0, 0, 0], ["Zr", "48f", 0.4414, 0.125, 0.125], ["Ir", "32e", 0.2159, 0.2159, 0.2159], ["N", "16d", 0.5, 0.5, 0.5]], "relaxed_in": "r²SCAN", "starting_structure": "a calculated one from the Materials Project"}, "values": {"has_imaginary_modes": true, "most_imaginary_frequency_cm-1": -58, "most_imaginary_at": "L", "highest_frequency_cm-1": 477, "optical_frequencies_at_gamma_cm-1": [-52, -52, -52, -52, 47, 47, 84, 84, 84, 86, 86, 86, 89, 89, 89, 92, 92, 93, 106, 106, 106, 106, 106, 106, 126, 126, 126, 127, 127, 127, 130, 130, 140, 140, 140, 140, 140, 154, 154, 154, 179, 179, 179, 186, 186, 186, 194, 194, 194, 200, 200, 200, 205, 214, 214, 218, 218, 218, 228, 228, 228, 233, 234, 234, 234, 235, 252, 252, 252, 411, 411, 411, 412, 412, 412, 472, 472, 472, 473, 473, 475], "frequencies_at_zone_boundary_cm-1": {"L": [-58, -26, -26, 23, 50, 50, 53, 53, 63, 67, 79, 81, 81, 87, 87, 89, 89, 89, 94, 94, 99, 99, 101, 101, 108, 108, 121, 124, 124, 124, 124, 124, 131, 131, 132, 140, 140, 141, 143, 143, 149, 163, 163, 172, 174, 174, 180, 180, 187, 187, 190, 192, 194, 194, 196, 206, 208, 208, 210, 210, 217, 217, 224, 229, 229, 236, 240, 240, 248, 254, 258, 258, 408, 408, 412, 432, 440, 440, 449, 449, 455, 474, 474, 474], "X": [-49, -49, -17, -17, 50, 50, 65, 65, 74, 74, 78, 78, 84, 84, 84, 84, 91, 91, 94, 94, 98, 98, 111, 111, 113, 113, 122, 122, 123, 123, 125, 125, 133, 133, 137, 137, 141, 141, 146, 146, 151, 151, 172, 172, 174, 174, 180, 180, 181, 181, 181, 181, 197, 197, 207, 207, 209, 209, 210, 210, 218, 218, 219, 219, 226, 226, 240, 240, 246, 246, 267, 267, 408, 408, 433, 433, 446, 446, 448, 448, 454, 454, 477, 477]}, "dispersion_cm-1": {"(ζ, 0, 0)": {"ζ = 0": [-52, -52, -52, -52, 0, 0, 0, 47, 47, 84, 84, 84, 86, 86, 86, 89, 89, 89, 92, 92, 93, 106, 106, 106, 106, 106, 106, 126, 126, 126, 127, 127, 127, 130, 130, 140, 140, 140, 140, 140, 154, 154, 154, 179, 179, 179, 186, 186, 186, 194, 194, 194, 200, 200, 200, 205, 214, 214, 218, 218, 218, 228, 228, 228, 233, 234, 234, 234, 235, 252, 252, 252, 411, 411, 411, 412, 412, 412, 472, 472, 472, 473, 473, 475], "ζ = 5/12*": [-52, -47, -41, -41, 28, 28, 52, 54, 58, 78, 82, 82, 82, 86, 86, 89, 89, 89, 93, 94, 97, 99, 99, 104, 111, 111, 114, 123, 125, 125, 125, 125, 126, 127, 136, 139, 139, 142, 143, 143, 149, 149, 150, 178, 178, 185, 185, 185, 191, 193, 196, 196, 199, 202, 202, 204, 205, 205, 208, 214, 214, 223, 225, 225, 229, 232, 241, 241, 242, 246, 259, 259, 410, 410, 418, 418, 419, 420, 467, 467, 468, 469, 474, 474], "ζ = 1/2*": [-52, -46, -37, -37, 33, 33, 54, 56, 65, 76, 81, 81, 81, 85, 85, 90, 90, 90, 94, 96, 96, 98, 98, 105, 112, 112, 117, 123, 124, 124, 125, 125, 126, 128, 135, 138, 139, 144, 144, 146, 148, 148, 149, 177, 177, 184, 184, 185, 192, 192, 195, 195, 201, 201, 201, 203, 205, 205, 206, 213, 213, 221, 224, 224, 229, 231, 242, 242, 242, 244, 261, 261, 409, 409, 420, 420, 422, 424, 465, 465, 466, 467, 474, 475], "ζ = 1": [-49, -49, -17, -17, 50, 50, 65, 65, 74, 74, 78, 78, 84, 84, 84, 84, 91, 91, 94, 94, 98, 98, 111, 111, 113, 113, 122, 122, 123, 123, 125, 125, 133, 133, 137, 137, 141, 141, 146, 146, 151, 151, 172, 172, 174, 174, 180, 180, 181, 181, 181, 181, 197, 197, 207, 207, 209, 209, 210, 210, 218, 218, 219, 219, 226, 226, 240, 240, 246, 246, 267, 267, 408, 408, 433, 433, 446, 446, 448, 448, 454, 454, 477, 477]}, "(ζ, ζ, 0)": {"ζ = 0": [-52, -52, -52, -52, 0, 0, 0, 47, 47, 84, 84, 84, 86, 86, 86, 89, 89, 89, 92, 92, 93, 106, 106, 106, 106, 106, 106, 126, 126, 126, 127, 127, 127, 130, 130, 140, 140, 140, 140, 140, 154, 154, 154, 179, 179, 179, 186, 186, 186, 194, 194, 194, 200, 200, 200, 205, 214, 214, 218, 218, 218, 228, 228, 228, 233, 234, 234, 234, 235, 252, 252, 252, 411, 411, 411, 412, 412, 412, 472, 472, 472, 473, 473, 475], "ζ = 1/2*": [-55, -39, -29, 8, 44, 50, 52, 61, 67, 74, 79, 80, 83, 85, 85, 87, 88, 93, 94, 95, 98, 101, 102, 106, 107, 110, 117, 121, 122, 124, 125, 127, 130, 131, 134, 137, 140, 141, 145, 148, 149, 158, 160, 174, 175, 182, 183, 183, 187, 188, 192, 193, 194, 195, 197, 200, 203, 204, 211, 214, 217, 217, 218, 229, 234, 236, 240, 244, 244, 247, 258, 264, 409, 412, 419, 424, 425, 442, 447, 464, 464, 469, 470, 475], "ζ = 1": [-49, -49, -17, -17, 50, 50, 65, 65, 74, 74, 78, 78, 84, 84, 84, 84, 91, 91, 94, 94, 98, 98, 111, 111, 113, 113, 122, 122, 123, 123, 125, 125, 133, 133, 137, 137, 141, 141, 146, 146, 151, 151, 172, 172, 174, 174, 180, 180, 181, 181, 181, 181, 197, 197, 207, 207, 209, 209, 210, 210, 218, 218, 219, 219, 226, 226, 240, 240, 246, 246, 267, 267, 408, 408, 433, 433, 446, 446, 448, 448, 454, 454, 477, 477]}, "(ζ, ζ, ζ)": {"ζ = 0": [-52, -52, -52, -52, 0, 0, 0, 47, 47, 84, 84, 84, 86, 86, 86, 89, 89, 89, 92, 92, 93, 106, 106, 106, 106, 106, 106, 126, 126, 126, 127, 127, 127, 130, 130, 140, 140, 140, 140, 140, 154, 154, 154, 179, 179, 179, 186, 186, 186, 194, 194, 194, 200, 200, 200, 205, 214, 214, 218, 218, 218, 228, 228, 228, 233, 234, 234, 234, 235, 252, 252, 252, 411, 411, 411, 412, 412, 412, 472, 472, 472, 473, 473, 475], "ζ = 1/4*": [-55, -42, -42, -38, 32, 32, 51, 51, 53, 81, 82, 84, 84, 86, 86, 89, 90, 90, 92, 93, 93, 98, 102, 102, 108, 108, 119, 122, 123, 123, 125, 128, 128, 135, 135, 135, 135, 141, 141, 145, 146, 154, 154, 180, 180, 183, 186, 186, 189, 191, 191, 197, 198, 200, 200, 201, 206, 206, 212, 215, 215, 215, 228, 230, 230, 234, 239, 239, 245, 254, 255, 255, 410, 410, 412, 419, 422, 422, 465, 465, 467, 474, 474, 474], "ζ = 1/2": [-58, -26, -26, 23, 50, 50, 53, 53, 63, 67, 79, 81, 81, 87, 87, 89, 89, 89, 94, 94, 99, 99, 101, 101, 108, 108, 121, 124, 124, 124, 124, 124, 131, 131, 132, 140, 140, 141, 143, 143, 149, 163, 163, 172, 174, 174, 180, 180, 187, 187, 190, 192, 194, 194, 196, 206, 208, 208, 210, 210, 217, 217, 224, 229, 229, 236, 240, 240, 248, 254, 258, 258, 408, 408, 412, 432, 440, 440, 449, 449, 455, 474, 474, 474]}}, "density_of_states": {"bin_width_cm-1": 25, "percent_of_modes": [1, 2, 4, 14, 11, 12, 4, 12, 10, 8, 3, 0, 0, 0, 0, 0, 4, 4, 6, 0], "percent_imaginary": 4.2}, "mean_frequency_cm-1": null, "zero_point_energy_meV_per_atom": null, "vibrational_entropy_J_per_K_mol_atoms": null, "isochoric_heat_capacity_J_per_K_mol_atoms": null}, "ground_state": {"method": "r²SCAN", "program": "our DFT code", "energy_above_hull_meV_per_atom": 0, "magnetic_order": "none"}, "notes_on_the_results": {"notes": ["The imaginary modes weren't calculated again with more k-points, although too few can make one where the bands are steep.", "There are imaginary modes at 3 of the 3 wavevectors that were calculated. The lowest calculated mode is 58i cm⁻¹ at L. It has 85% of its kinetic energy on Ir and 15% on Zr. Ir moves furthest. So the crystal, as calculated, would distort at 0 K, unless zero-point motion prevents it. Heat can make such a structure stable, which harmonic phonons can't show.", "The sums over the modes don't count as values, since they need every mode to be real. With every imaginary mode, which is 4.2% of all, taken as a real one of the same size, the sums over the zone give a mean frequency of 187 cm⁻¹, a zero-point energy of 34.8 meV per atom, and at 298 K an entropy of 33.8 and a heat capacity of 22.9 J/(K·mol of atoms). The lowest gap in the spectrum runs from 267 to 408 cm⁻¹."]}, "run_times": {"this_property": ["Our DFT code, r²SCAN single point, 9 runs (28 atoms, 6×6×6 k-mesh): 39 s to 13 min each on 4 vCPUs, summing to 66 min.", "Our DFT code, r²SCAN single point, 15 runs (56 atoms, 108 k-points): 2.3 to 6.8 min each on 16 vCPUs, summing to 63 min.", "Our DFT code, r²SCAN single point, 2 runs (56 atoms, 108 k-points): 9 s each on one H100 GPU.", "phonopy, phonon spectrum and thermal properties from given force constants (28 atoms): 3 s on 4 vCPUs (AMD EPYC).", "phonopy, phonon density of states from given force constants (28 atoms): 2 s on 4 vCPUs (AMD EPYC).", "phonopy, phonon dispersion from given force constants (28 atoms): 2 s on 4 vCPUs (AMD EPYC).", "Together these used 21 vCPU-hours and 18 s of an H100."]}}